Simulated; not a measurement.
{"what": "The passage of one Mn atom through monolayer 1H-WS₂ with two S vacancies, one in each face and as close as they can be.", "series": ["Metals through monolayer 1H-WS₂ with two S vacancies, one in each face and as close as they can be (the metal changes)", "Mn through openings in monolayer 1H-WS₂ (the opening changes)", "Mn through sheets with two chalcogen vacancies, one in each face and as close as they can be (the sheet changes)"], "method": "Plane-wave PAW DFT in our DFT code, with a smooth cutoff about 480 eV, Gaussian smearing of 0.01 eV, a dipole correction and a search for lower electronic states at each minimum and top. Structures, and every value that names no other method, are from r²SCAN+rVV10 on Γ alone, at its own lattice constant. The values of HSE06+rVV10, rev-vdW-DF2, RPBE are single points at those structures, and not their own minima or saddles. HSE06's rVV10 has our DFT code's own fitted damping. RPBE has no dispersion. Each value under energies includes the change that r²SCAN+rVV10 gave on a Γ-centred 3×3 k-mesh. The periodic cell is neutral, with one guest, and the sheet free-standing, with no substrate, metal film or field. Energies are static, with no zero-point or thermal terms, and with collinear spin and no spin–orbit coupling.", "search": "The learned potential PET-MAD-S 1.6 proposed the structures: it dropped the atom on up to ten spots of each face (or of one, where they're alike) and put it at 16 random places in the sheet, all within 2.4 Å of the defect's middle, and relaxed 11 ways through, of which 3 had their minima relaxed in DFT. The minima and tops given here were then relaxed in r²SCAN+rVV10, with every atom free and the cell fixed, the tops by a climbing elastic band. The atom was also dropped into the widest channel in r²SCAN+rVV10 itself. The path is the lowest over all those hops, which may be joined through copies by symmetry. Hops that looked far lower than the highest weren't climbed. No path was tried on which the atom stays behind in place of one of the sheet's, so a lower route may exist.", "lab_check": "The barriers are unchecked, as we found no measured one for a metal's passage through a known opening. Against related measurements, mostly on supported sheets or bulk crystals, r²SCAN+rVV10 missed two of our marks. Taking a top under the free atom's energy plus 0.3 eV as passable, it gave 4 of 5 reported outcomes (3 of them inferred with DFT's help), but not the only one that was blocked, Au at bilayer silica. For K on graphene it gave a binding 46% (0.46 eV) stronger, and a height just over 7% lower, than those on graphite, against marks of 25% and 7%. It met our marks on 6 bond lengths in graphene's holes (1.2% off on average; 4 are EXAFS fits of N-doped carbon powders) and on adatoms' sites and magnetism (5 of 6 right, but not Co's site).", "known_errors": "The search can miss a lower path or minimum. A second one, with other random starts and twice the effort, moved 5 of 58 random cases' barriers by over 0.1 eV: one down by 0.4 eV (53%), and four up by 8 to 14%. Another learned potential led DFT to a barrier over 0.1 eV lower in 2 of 27 (by 4 to 5%), and to such a deeper minimum in 1 of 28 (by 7% of its binding). Cells about twice as large moved 10 barriers by 0.05 eV on average (1.5% of their mean, but 45% of the smallest), and their binding energies by up to 7%, though the cases that depend most on the k-mesh weren't among them. In 4 cases VASP, on the same structures, differed by up to 0.02 eV in the barrier (at most 8%) and up to 0.13 eV in the binding energy (29% of that one).", "definitions": "A minimum counts if the guest has pulled none of the sheet's atoms from its place and lies within 3.2 Å of the defect's axis, or else only where no other was found. A landing is the lowest such one that an atom dropped from that side relaxed into, which can lie within the sheet, or at which the proposed paths stopped at over 2.1 Å from the middle on that side, if the way from there has the same top. A barrier is the path's top over that landing, so it leaves out the energy to get away again afterwards. The binding energy is the free atom's and the empty sheet's, less that of the deepest minimum that counts, which needn't lie on the path. A height is over the sheet's middle plane, as that lies about the atom. The solid metal is Mn started in its antiferromagnetic γ form, which in r²SCAN+rVV10 slides to bcc.", "empty_sheet": {"cell": "W27S52", "unstrained_lattice_constant_A": 3.17, "faces_are_alike": true, "widest_straight_channel_radius_to_the_nuclei_A": 1.73, "cell_moment_muB": {"r²SCAN+rVV10": 0.0, "HSE06+rVV10": 0.0, "rev-vdW-DF2": 0.0, "RPBE": 0.0}, "highest_filled_and_lowest_empty_level_from_the_upper_vacuum_eV": {"r²SCAN+rVV10": [-5.91, -4.51], "HSE06+rVV10": [-6.19, -4.34]}, "about": "This is the lowest form that was found from starts near the plain cut. One whose atoms have hopped to other sites could be lower.", "largest_move_as_the_opening_relaxed_A": 0.19}, "free_atom_moment_muB": {"r²SCAN+rVV10": 5.0, "HSE06+rVV10": 5.0, "rev-vdW-DF2": 5.0, "RPBE": 5.0}, "outcome": "In r²SCAN+rVV10 the cell's moment is 3 μB at the upper landing and 1 at the top, so the barrier assumes that the spin changes freely on the way.", "energies": {"barrier_from_above_eV": {"r²SCAN+rVV10": 4.16, "HSE06+rVV10": 4.85, "rev-vdW-DF2": 3.4, "RPBE": 3.91}, "binding_energy_eV": {"r²SCAN+rVV10": 2.85, "HSE06+rVV10": 2.52, "rev-vdW-DF2": 2.87, "RPBE": 2.28}, "top_over_the_free_atom_eV": {"r²SCAN+rVV10": 1.31, "HSE06+rVV10": 2.33, "rev-vdW-DF2": 0.53, "RPBE": 1.63}, "deepest_minimum_over_the_solid_metal_eV": {"r²SCAN+rVV10": 0.61}, "top_over_the_solid_metal_eV": {"r²SCAN+rVV10": 4.77}, "deepest_minimum_over_an_adatom_on_the_perfect_sheet_eV": {"r²SCAN+rVV10": -2.22, "HSE06+rVV10": -2.19, "rev-vdW-DF2": -2.43, "RPBE": -2.33}, "top_over_an_adatom_on_the_perfect_sheet_eV": {"r²SCAN+rVV10": 1.94, "HSE06+rVV10": 2.66, "rev-vdW-DF2": 0.97, "RPBE": 1.58}}, "agreement": {"barrier_from_above": "The 4 functionals span 1.45 eV (35% of r²SCAN+rVV10's value), and agree on the sign.", "binding_energy": "The 4 functionals span 0.59 eV (21% of r²SCAN+rVV10's value), and agree on the sign.", "top_over_the_free_atom": "The 4 functionals span 1.80 eV (137% of r²SCAN+rVV10's value), and agree on the sign."}, "rates": {"about": "log₁₀ of the passages a second of an atom at the upper landing, by Arrhenius's law with an assumed, and not calculated, attempt frequency of 10¹³ per second. It leaves out getting away on the far side, and the atom's leaving by easier ways.", "at_100_C": {"r²SCAN+rVV10": -43.2, "HSE06+rVV10": -52.5, "rev-vdW-DF2": -32.9, "RPBE": -39.8, "spread_in_decades": 19.6}, "at_400_C": {"r²SCAN+rVV10": -18.1, "HSE06+rVV10": -23.3, "rev-vdW-DF2": -12.5, "RPBE": -16.3, "spread_in_decades": 10.9}}, "landing_from_above": {"height_A": 1.96, "nearest_neighbours_A": {"W": [2.6, 2.6, 2.61]}, "guest_hirshfeld_moment_muB": 3.83, "guest_bader_charge_e": 0.62, "largest_move_of_a_sheet_atom_A": 0.08, "cell_moment_muB": {"r²SCAN+rVV10": 3.0, "HSE06+rVV10": 3.0, "rev-vdW-DF2": 3.0, "RPBE": 3.0}, "highest_filled_and_lowest_empty_level_from_the_upper_vacuum_eV": {"r²SCAN+rVV10": [-5.34, -4.11], "HSE06+rVV10": [-5.58, -3.93]}}, "top_of_the_path": {"height_A": -0.0, "nearest_neighbours_A": {"W": [2.08, 2.08, 2.61, 2.7]}, "guest_hirshfeld_moment_muB": 1.9, "guest_bader_charge_e": 0.0, "sheet_bonds_opened": ["W–W from 2.84 to 4.15 Å"], "largest_move_of_a_sheet_atom_A": 0.66, "cell_moment_muB": {"r²SCAN+rVV10": 1.0, "HSE06+rVV10": 1.0, "rev-vdW-DF2": 1.0, "RPBE": 1.0}, "highest_filled_and_lowest_empty_level_from_the_upper_vacuum_eV": {"r²SCAN+rVV10": [-5.22, -5.0], "HSE06+rVV10": [-5.66, -4.87]}, "energy_of_bending_the_sheet_alone_eV": 3.97}, "path": {"about": "From above to below, in r²SCAN+rVV10, without the finer mesh. Energies count from the landing from above, and the images' include the smearing's entropy.", "steps": [{"minimum_eV": 0.0, "height_A": 1.96, "nearest_neighbours_A": {"W": [2.6, 2.6, 2.61]}}, {"hop": "climbed", "top_eV": 4.16, "images_height_A": [1.96, 1.84, 1.39, 0.68, -0.0, -0.75, -1.44, -1.86, -1.96], "images_eV": [0.0, 0.35, 1.66, 3.25, 4.16, 3.13, 1.67, 0.37, 0.0], "images_cell_moment_muB": [3.0, 3.0, 3.0, 1.0, 1.0, 1.0, 3.0, 3.0, 3.0]}, {"minimum_eV": 0.0, "height_A": -1.96, "nearest_neighbours_A": {"W": [2.6, 2.6, 2.61]}}], "crosses_this_far_from_the_axis_A": 1.0, "higher_paths_tops_eV": [4.42, 4.64]}, "structures": {"about": "Cartesian positions in Å, from r²SCAN+rVV10, of the guest and of 24 of the sheet's atoms about its way.", "cell": [[14.265, 8.236, 0.0], [-14.265, 8.236, 0.0], [0.0, 0.0, 17.0]], "empty": ["W 3.12 -1.80 0.00", "W 1.42 0.82 0.00", "S 3.05 0.02 1.56", "S 3.05 0.02 -1.56", "W 4.71 0.92 0.00", "W -1.42 0.82 0.00", "W -3.15 3.62 0.00", "S -1.54 2.64 1.56", "S -1.54 2.64 -1.56", "W 0.00 3.60 0.00", "S 1.54 2.64 1.56", "S 1.54 2.64 -1.56", "S 0.00 5.46 1.56", "S 0.00 5.46 -1.56", "W 3.15 3.62 0.00", "W -3.12 -1.80 0.00", "S -1.51 -2.65 1.56", "S -1.51 -2.65 -1.56", "W 0.00 -1.64 0.00", "S 1.51 -2.65 1.56", "S 1.51 -2.65 -1.56", "W -4.71 0.92 0.00", "S -3.05 0.02 1.56", "S -3.05 0.02 -1.56"], "landing_from_above": ["Mn 0.00 0.01 1.95", "W 3.14 -1.81 0.00", "W 1.48 0.86 -0.01", "S 3.08 0.01 1.56", "S 3.10 -0.01 -1.57", "W 4.72 0.91 0.00", "W -1.48 0.86 -0.01", "W -3.15 3.63 0.00", "S -1.55 2.66 1.56", "S -1.54 2.69 -1.57", "W 0.00 3.62 0.00", "S 1.55 2.66 1.56", "S 1.54 2.69 -1.57", "S 0.00 5.47 1.56", "S 0.00 5.47 -1.56", "W 3.15 3.63 0.00", "W -3.14 -1.81 0.00", "S -1.53 -2.67 1.56", "S -1.55 -2.68 -1.57", "W 0.00 -1.71 -0.01", "S 1.53 -2.67 1.56", "S 1.55 -2.68 -1.57", "W -4.72 0.91 0.00", "S -3.08 0.01 1.56", "S -3.10 -0.01 -1.57"], "top_of_the_path": ["Mn 0.00 0.99 0.00", "W 3.24 -1.81 0.00", "W 2.08 0.82 0.00", "S 3.40 -0.08 1.68", "S 3.40 -0.08 -1.68", "W 4.90 0.89 0.00", "W -2.08 0.82 0.00", "W -3.19 3.64 0.00", "S -1.60 2.64 1.55", "S -1.60 2.64 -1.55", "W 0.00 3.69 0.00", "S 1.60 2.64 1.55", "S 1.60 2.64 -1.55", "S 0.00 5.48 1.58", "S 0.00 5.48 -1.58", "W 3.19 3.64 0.00", "W -3.24 -1.81 0.00", "S -1.54 -2.60 1.54", "S -1.54 -2.60 -1.54", "W 0.00 -1.62 0.00", "S 1.54 -2.60 1.54", "S 1.54 -2.60 -1.54", "W -4.90 0.89 0.00", "S -3.40 -0.08 1.68", "S -3.40 -0.07 -1.68"]}, "run_times": ["relaxation with r²SCAN+rVV10 in our DFT code (3 atoms): 5 s on 8 vCPUs (AMD EPYC).", "starting structures, relaxed by the learned potential PET-MAD-S 1.6 (79 atoms): 45 s on 4 vCPUs (AMD EPYC).", "r²SCAN+rVV10 relaxations in our DFT code, with searches for lower electronic states, 23 runs (79 to 80 atoms): 65 to 1,902 s each on 16 vCPUs (AMD EPYC, Intel Xeon).", "a search for resting places and paths, by the learned potential PET-MAD-S 1.6 (80 atoms): 1,727 s on 8 vCPUs (AMD EPYC).", "r²SCAN+rVV10 climbing elastic band in our DFT code, with a search for lower electronic states at its top, 6 runs (80 atoms): 1,009 to 3,496 s each on 16 vCPUs (AMD EPYC, Intel Xeon).", "single points in our DFT code, with searches for lower electronic states, by r²SCAN+rVV10, rev-vdW-DF2, RPBE, 4 runs (1 to 80 atoms): 38 to 751 s each on 16 vCPUs (AMD EPYC).", "HSE06+rVV10 single point in our DFT code, started from r²SCAN+rVV10's, with searches for lower electronic states, 4 runs (1 to 80 atoms): 14 to 39 s each on one H200.", "single points in our DFT code, with searches for lower electronic states, by r²SCAN+rVV10 (79 atoms): 324 s on 16 vCPUs (AMD EPYC).", "r²SCAN+rVV10 relaxation of the solid metal in our DFT code (2 atoms): 13 s on 8 vCPUs (AMD EPYC)."]}